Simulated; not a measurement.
{"property": "capture of carriers at a defect's level", "host": "monoclinic ZrO₂", "formula": "ZrO2", "space_group": "P2_1/c", "defect": "C on a site of O", "symbol": "C_O", "level": "(+4/+3)", "lies_on": "site 2 of O's 2 kinds (3 Zr at a mean 2.09 Å in the crystal)", "series": ["Capture at the levels of C_O in monoclinic ZrO₂", "Capture at the (+4/+3) level of C_O in monoclinic ZrO₂, alone and with a neighbouring defect", "Capture at the (+4/+3) level of defects on a site of O in monoclinic ZrO₂", "Capture at the (+4/+3) level of C on an anion's site, in several hosts"], "method": "Every value is calculated by DFT, and not measured, in our plane-wave PAW DFT code. Each is under its method's name: the screened hybrid HSE06; DD-r²SCAN, which is r²SCAN with a share of 1/ε∞ = 0.206 of unscreened exact exchange; the middle-range hybrid HISS; or plain r²SCAN, whose gap is too narrow. The cell has 144 sites, on r²SCAN's lattice, with one mean-value k-point and smooth cutoffs centred on 510 eV (HSE06 and HISS) and 540 eV (DD-r²SCAN and r²SCAN). Each charge's start came from a search of many sites, shapes and spins in r²SCAN and HSE06, on an earlier build. HSE06 relaxed those starts. To find two states that a downhill path joins, one charge's structure is then given the other charge and relaxed. Each method relaxed both states at those spins, and followed each along the line through the minima, with closed shells kept unpolarised. Lower electronic states were searched for at both minima's structures, and not at the other points. The points take a looser SCF tolerance than the default, which moved a test's energy by under 0.2 meV. Where the carrier leaves its orbital on the defect, the difference of the two curves is extended as a straight line. Levels have Kumagai and Oba's correction (Phys. Rev. B 89, 195205), and count from that method's own band edges. The ions beyond the cell are added, as a second vibration that a point charge displaces, to the relaxation energies, Huang–Rhys factors, light, barriers and cross-sections. Cross-sections follow Alkauskas, Yan and Van de Walle (Phys. Rev. B 90, 075202), on each method's anharmonic curves. All take HSE06's electron–phonon coupling with the bands within 26 meV of the edge, uncorrected for the cell's charge, and a point charge's Sommerfeld factor at HSE06's harmonic mean mass. That analysis is by our own code. There is no spin–orbit coupling, dispersion term, vibrational entropy or narrowing of the gap by vibrations.", "lab_check": {"result": "This kind missed most of the marks that were set before it was compared with measurements. Only its levels passed. The figures are HSE06's, mostly for Si, Ge and GaN, and no gate oxide or silicon nitride was checked.", "levels": "Passed in HSE06 and DD-r²SCAN, and missed in the other two. 55 of 57 were found, and missed by 0.13 eV on average (10% of the gap), and by up to 0.67. DD-r²SCAN's missed by 0.13, HISS's by 0.18 and r²SCAN's by 0.28. Differences within a host missed by 0.14 eV, which is 90% of their mean size, though those over 0.2 eV had the right sign in 93% of pairs. The only three in oxides (Ga₂O₃ and ZnO) were all about 0.4 eV too shallow (34 to 71% of their depth). HSE06's gaps of GaN and AlN are 8% too narrow, and the other hybrids' 5 to 16% too wide. Oxides' gaps may be further off.", "relaxation_energies": "Missed. 20 were too large by 0.17 eV on average (53% of the measured mean), as an offset and not a factor, and the other hybrids' were larger still. In GaN about 0.07 eV of that comes from how the measured ones are defined. Changes within a host were good to 28%, and those over 0.1 eV had the right sign in 96% of pairs. Ten phonon energies were 37% too low, largely as they leave out the ions beyond the cell.", "light": "Missed. All 16 energies were too low, by 0.45 eV on average (17%; DD-r²SCAN's missed by 12% and HISS's by 11%) and by up to 1.3 in ZnO, though changes over 0.2 eV within a host all had the right sign. Ten widths in GaN were within 11% on average, but their order was unreliable.", "cross_sections": "Missed badly. 30 of 44 got a value. The 16 that release under three times their relaxation energy were off by a median factor of 10, and by up to 10⁵. The other 14 were off by a median factor of about 6,000, and by up to 10¹⁰ or more, nearly all too low, as were all 7 at attractive centres.", "barriers": "Missed. The cross-sections' own had a value for only 11, which missed by 0.02 eV on average, or as much as their size. Of the 16 classical barriers on the curves, 8 were under 0.1 eV, and the rest were 0.12 to 2.3 eV. So a high barrier or a small cross-section here doesn't show that the real capture is slow."}, "known_error": "A random sample, of 69 levels of 25 defects, was repeated in HSE06 in a cell about twice as large, at one k-point. In gaps over 2 eV the levels moved by 0.3% of the gap on average, the relaxation energies by 1.5% of their mean and the barriers by 5% of theirs. In narrower gaps those were 1.3%, 7% and 27%, the last mostly in a few cases. Cross-sections typically moved under twofold, but at worst by over 10⁵ (in Ge). By the later, fuller set of those repeats, about one in nine distances between the minima, and one in seven Huang–Rhys factors, moved by 10% or more. Searching 26 crossings in all coordinates changed their barriers by about 20% of their mean, and lowered 5 by over 0.1 eV. In a small cell, VASP's HSE06 repeated 172 sums of the two relaxation energies to 0.3% of their mean in the wider gaps, and to 0.5% in the narrower. In one more it ended in another electronic state, and was 55% higher. A barrier that rests on an extended curve is rough. Searching 61 defects again, with three times the random moves, found a lower state at 7 of their 183 stable charges (4%).", "definitions": "Q is the mass-weighted distance along the straight line from the higher charge's minimum (x = 0) to the lower's (x = 1). A charge's relaxation energy is its energy at the other's structure above its own minimum. Its phonon energy is from the cell's curvature along Q about that minimum, and its Huang–Rhys factor counts the phonons in its relaxation. A barrier on the curves is the least classical energy at which the two states meet, with the carrier at its band's edge. Tunnelling or a crossing off the line can make a real activation energy far lower, and a repulsive centre's field adds to it. Marcus's is (released − λ)²/4λ, for the mean relaxation energy λ, where the two are within twofold. A capture is inverted if it releases more than the final charge's relaxation energy. Light's energies are vertical ones, between the level and that band's edge. They're given where they lie in the gap and both charges keep the carrier on the defect, and don't show that it glows. A width is at half height, for a Gaussian. It takes one vibration along the line for all those in the cell, and so is narrower than they would give wherever soft and stiff ones both take part. A cross-section is for direct capture by many phonons alone, into one final structure, and is the coefficient over √(3kT/m), with the density-of-states mass. It leaves out capture through excited or hydrogen-like states, other vibrations, Auger capture and light, so a real one can be far larger. The carrier is taken to be in its band, though many oxides trap holes by themselves. A host's atom between the sites, with an empty site beside it, has sometimes just swung aside by about 1 Å, with its bonds whole. A small v is a vacancy.", "notes_with_values_in_HSE06_unless_they_name_another_method": ["In this host HSE06 traps a hole with no defect, about 0.18 eV from its band's edge. So a defect binds one only by as much as its level is deeper than that."], "band_gap_eV": {"HSE06": 5.29, "DD-r²SCAN": 6.01, "HISS": 6.14, "r²SCAN": 4.15}, "level_above_valence_band_eV": {"HSE06": 2.6, "DD-r²SCAN": 2.88, "HISS": 3.12, "r²SCAN": 1.78}, "distance_between_the_minima_u½Å": {"HSE06": 2.32, "DD-r²SCAN": 2.3, "HISS": 2.41, "r²SCAN": 2.15}, "longest_move_of_an_atom_Å": {"HSE06": 0.2, "DD-r²SCAN": 0.2, "HISS": 0.21, "r²SCAN": 0.18}, "part_of_each_relaxation_energy_from_ions_beyond_the_cell_eV": 0.27, "states": [{"charge": 4, "net_spin_μB": 0, "structure_in_HSE06": "One O lies between the sites, with 1 C at 1.28 Å, 6 O at 2.22 to 2.87 Å and 3 Zr at 2.29 to 2.88 Å. One C lies between the sites, with 2 O at 1.28 to 1.30 Å and 4 Zr at 2.54 to 2.84 Å. A 3-fold site of O is empty, 1.03 Å from the O and 2.28 Å from the C. A 3-fold site of O is empty, 2.07 Å from the O and 1.16 Å from the C. The two empty sites are 2.85 Å apart. Those two atoms are 1.28 Å apart. Of the host's other atoms, these have drawn apart: Zr–O from 2.16 to 3.02 Å.", "relaxation_energy_eV": {"HSE06": 1.27, "DD-r²SCAN": 1.33, "HISS": 1.42, "r²SCAN": 1.16}, "phonon_energy_meV": {"HSE06": 40, "DD-r²SCAN": 42, "HISS": 41, "r²SCAN": 42}, "Huang_Rhys_factor": {"HSE06": 28.0, "DD-r²SCAN": 28.0, "HISS": 31.0, "r²SCAN": 25.0}}, {"charge": 3, "net_spin_μB": 1, "structure_in_HSE06": "One C lies between the sites, with 2 O at 1.37 to 1.38 Å and 3 Zr at 2.33 to 2.64 Å. A 3-fold site of O is empty, 1.05 Å from the C. Of the host's other atoms, these have drawn apart: Zr–O from 2.16 to 3.12 Å.", "relaxation_energy_eV": {"HSE06": 1.22, "DD-r²SCAN": 1.28, "HISS": 1.38, "r²SCAN": 1.11}, "phonon_energy_meV": {"HSE06": 39, "DD-r²SCAN": 41, "HISS": 41, "r²SCAN": 39}, "Huang_Rhys_factor": {"HSE06": 27.0, "DD-r²SCAN": 28.0, "HISS": 30.0, "r²SCAN": 24.0}}], "electron_capture": {"reaction": "C_O(+4) + e⁻ → C_O(+3)", "centre": "attractive", "energy_released_eV": {"HSE06": 2.69, "DD-r²SCAN": 3.13, "HISS": 3.02, "r²SCAN": 2.37}, "barrier_rests_on_an_extended_curve_in": "HSE06, HISS and r²SCAN", "Marcus's_barrier_eV": {"HSE06": 0.41, "DD-r²SCAN": 0.64, "HISS": 0.47, "r²SCAN": 0.34}, "emitted_light_eV": {"HSE06": 1.46, "DD-r²SCAN": 1.85, "HISS": 1.64, "r²SCAN": 1.26}, "its_width_at_0_K_eV": {"HSE06": 0.56, "DD-r²SCAN": 0.58, "HISS": 0.59, "r²SCAN": 0.54}, "absorbed_light_that_frees_the_carrier_eV": {"HSE06": 3.96, "DD-r²SCAN": 4.46, "HISS": 4.44, "r²SCAN": 3.53}, "doubts_on_the_cross_section": "An attractive centre often captures much faster through its hydrogen-like states.", "direct_multiphonon_cross_section_at_300_K_cm²": {"HSE06": 5.8e-18, "DD-r²SCAN": 2.3e-20, "HISS": 1.4e-18, "r²SCAN": 4.8e-17}, "its_range_among_the_hybrids_in_decades": 2.4, "in_HSE06": {"coupling_eV_per_u½Å": 0.027, "coupling_taken_at": "C_O(+3)", "Sommerfeld_factor_at_300_K": 39.0, "coefficient_at_300_K_cm³_per_s": 3.8e-11, "cross_section_cm²": {"150 K": 2.4e-18, "450 K": 2.2e-17}, "its_activation_energy_near_300_K_eV": 0.07}}, "hole_capture": {"reaction": "C_O(+3) + h⁺ → C_O(+4)", "centre": "repulsive", "energy_released_eV": {"HSE06": 2.6, "DD-r²SCAN": 2.88, "HISS": 3.12, "r²SCAN": 1.78}, "barrier_on_the_curves_eV": {"r²SCAN": 0.09}, "Marcus's_barrier_eV": {"HSE06": 0.37, "DD-r²SCAN": 0.48, "HISS": 0.53, "r²SCAN": 0.09}, "emitted_light_eV": {"HSE06": 1.33, "DD-r²SCAN": 1.55, "HISS": 1.7, "r²SCAN": 0.62}, "its_width_at_0_K_eV": {"HSE06": 0.58, "DD-r²SCAN": 0.6, "HISS": 0.62}, "absorbed_light_that_frees_the_carrier_eV": {"HSE06": 3.83, "DD-r²SCAN": 4.16, "HISS": 4.5, "r²SCAN": 2.89}, "no_cross_section": "No usable electron–phonon coupling was obtained."}, "agreement_between_methods": {"the_level_lies": {"in the gap's lower half": "HSE06, DD-r²SCAN and r²SCAN", "in the gap's upper half": "HISS"}, "the_lower_barrier_on_the_curves_is": {"the hole's": "HSE06, DD-r²SCAN, HISS and r²SCAN"}, "the_electron's_capture_is": {"inverted": "HSE06, DD-r²SCAN, HISS and r²SCAN"}, "the_hole's_capture_is": {"inverted": "HSE06, DD-r²SCAN, HISS and r²SCAN"}, "range_of_λ_among_the_hybrids_as_percent_of_its_mean": 12}, "atoms_in_HSE06": {"orbital_that_takes_the_carrier": "By Löwdin's projections at x = 0.5 and one k-point, which can make like atoms differ, it has 39% on C1 (mostly p), 14% on Zr5 (mostly d), 10% on O1 (mostly p), 10% on O2 (mostly p) and 7% on Zr1 (mostly d), and 1% on the half of the atoms that is furthest from the defect.", "bonds_and_near_distances_that_change_most_Å_from_+4_to_+3": ["Zr4–O1 2.883 → 2.650", "Zr5–C1 2.542 → 2.327", "Zr2–O1 2.568 → 2.452", "Zr1–C1 2.577 → 2.479", "O1–C1 1.285 → 1.381", "Zr5–O9 2.024 → 2.108"], "columns": "atom | place at x = 0, in Å from the defect's middle | move to x = 1, in Å | moments at x = 0 and 1, in μB | Bader charges likewise", "nearest_atoms": ["C1 | -0.10 -0.47 0.68 | 0.04 -0.03 -0.17 | 0.00 0.40 | 1.13 0.55", "O1 | -0.21 0.60 -0.03 | -0.04 0.06 -0.18 | 0.00 0.10 | -1.32 -1.28", "O2 | -0.01 -0.36 1.97 | 0.00 0.00 -0.10 | 0.00 0.12 | -1.32 -1.29", "Zr1 | -1.41 -2.53 -0.15 | 0.02 0.04 0.01 | 0.00 0.09 | 2.67 2.66", "Zr2 | -1.38 2.88 0.02 | 0.02 -0.04 -0.03 | 0.00 0.01 | 2.73 2.73", "O3 | -2.18 1.68 -1.67 | -0.06 0.02 -0.03 | 0.00 0.00 | -1.39 -1.39", "Zr3 | 1.28 -2.23 2.09 | 0.00 0.06 -0.02 | 0.00 0.02 | 2.70 2.70", "Zr4 | -0.91 0.47 -2.82 | 0.02 0.00 0.05 | 0.00 0.01 | 2.73 2.73", "Zr5 | 1.95 0.20 -0.67 | -0.07 -0.03 0.08 | 0.00 0.14 | 2.67 2.62", "O4 | 2.63 -0.96 0.99 | 0.08 0.01 0.04 | 0.00 0.01 | -1.39 -1.39", "O5 | -2.45 -0.88 1.09 | -0.07 0.00 0.01 | 0.00 0.02 | -1.37 -1.37", "O6 | 0.83 -0.56 -2.23 | 0.01 -0.01 -0.06 | 0.00 0.00 | -1.35 -1.35", "O7 | -0.51 -3.06 1.74 | 0.01 0.02 0.00 | 0.00 0.00 | -1.34 -1.34", "O8 | -0.70 2.28 1.93 | 0.02 -0.02 -0.03 | 0.00 0.00 | -1.32 -1.32", "O9 | 2.73 1.69 -1.79 | -0.02 0.01 0.02 | 0.00 0.01 | -1.36 -1.38"]}, "curves_in_HSE06": {"columns": "x | Q in u½Å | the cell's energy in eV above its own minimum, of C_O(+4) | of C_O(+3). Brackets mark a point that the curve leaves out, as one charge's electrons are changing their state there or before it, and a dash one that wasn't obtained.", "points": ["-1.54 | -3.56 | 2.604 | –", "-1.14 | -2.63 | 1.405 | –", "-0.75 | -1.74 | 0.605 | (2.679)", "-0.37 | -0.85 | 0.144 | 1.733", "0.00 | 0.00 | 0.000 | 0.953", "0.25 | 0.58 | 0.065 | 0.544", "0.50 | 1.16 | 0.256 | 0.244", "0.75 | 1.74 | 0.571 | 0.062", "1.00 | 2.32 | 1.004 | 0.000", "1.38 | 3.19 | 1.875 | 0.143", "1.77 | 4.10 | 3.040 | 0.604", "2.17 | 5.03 | 4.448 | 1.404", "2.58 | 5.99 | (6.056) | 2.605"]}, "host_crystal": {"primitive_cell_Å": ["5.1534 0.0000 -0.0098", "0.0000 5.2249 0.0000", "-0.8617 0.0000 5.2606"], "supercell_matrix": [[-1, -2, -1], [1, -2, 1], [-2, 1, 1]], "nearest_image_Å": 12.5, "means_over_directions_in_r²SCAN": {"optical_permittivity": 4.86, "static_permittivity": 20.1, "mean_longitudinal_optical_phonon_meV": 87}, "masses_of_one_band_and_valley_in_HSE06": {"electron": {"density_of_states": 3.1, "harmonic_mean": 1.4}, "hole": {"density_of_states": 3.3, "harmonic_mean": 2.6}}}, "notes_on_the_results": {"notes_with_values_in_HSE06_unless_they_name_another_method": ["In C_O(+4), C has left its site.", "In C_O(+3), C has left its site."]}, "run_times": ["HSE06 relaxation and search for lower electronic states in our DFT code, 3 runs (144 atoms): 24 to 28 s each on one H100.", "HSE06 in our DFT code: both charges' relaxations, the points of both curves, and the searches for lower electronic states (144 atoms): 159 s on one H100.", "HSE06 relaxation of the perfect supercell, and band edges in the primitive cell, in our DFT code (144 atoms): 16 s on one H200.", "HSE06 electron–phonon couplings with the band edges in our DFT code (144 atoms): 128 s on one H100.", "DD-r²SCAN in our DFT code: both charges' relaxations, the points of both curves, and the searches for lower electronic states (144 atoms): 223 s on one H100.", "DD-r²SCAN relaxation of the perfect supercell, and band edges in the primitive cell, in our DFT code (144 atoms): 24 s on one H200.", "HISS in our DFT code: both charges' relaxations, the points of both curves, and the searches for lower electronic states (144 atoms): 319 s on one H100.", "HISS relaxation of the perfect supercell, and band edges in the primitive cell, in our DFT code (144 atoms): 33 s on one H200.", "r²SCAN in our DFT code: both charges' relaxations, the points of both curves, and the searches for lower electronic states (144 atoms): 947 s on 32 vCPUs (AMD EPYC 9755).", "r²SCAN relaxation of the perfect supercell, and band edges in the primitive cell, in our DFT code (144 atoms): 12 s on 32 vCPUs (AMD EPYC)."]}